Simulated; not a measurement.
{"formula": "PtB2S4O16", "space_group": "P-1", "property": "band gap", "method": {"name": "HSE06, without phonons or spin–orbit coupling, but for the values that name the coupling", "program": "dft", "known_error": "We have no test on such crystals, and in our tests on nine compounds of Pd, Pt or Ir without moments, none an oxide, fluoride or chloride, HSE06 missed the measured gap by 0.3 eV on average, either way."}, "notes": ["If this gap lies between the filled and the empty d levels of Pt, excitations within that shell can absorb light far below it.", "The change that spin–orbit coupling makes to the gap is from HSE06 made self-consistent with it.", "Coordinates of k are in the reciprocal axes of the conventional cell."], "caution": "The crystal's structure or ground state is in some doubt; see the notes after the results.", "structure": {"cell": {"a": 5.354, "b": 7.218, "c": 7.866, "alpha": 73.12, "beta": 82.62, "gamma": 98.62}, "sites": [["Pt", "1a", 0, 0, 0], ["B", "2i", 0.0966, 0.2844, 0.4789], ["S", "2i", 0.0713, 0.4258, 0.7651], ["S", "2i", 0.2674, 1.031, 0.3193], ["O", "2i", 0.064, 0.0878, 0.2146], ["O", "2i", 0.1113, 0.4421, 0.3099], ["O", "2i", 0.1184, 0.749, 0.1127], ["O", "2i", 0.1704, 0.8197, 0.4523], ["O", "2i", 0.2068, 0.3709, 0.6076], ["O", "2i", 0.2757, 0.1589, 0.4433], ["O", "2i", 0.2608, 0.515, 0.8416], ["O", "2i", 0.5144, 1.0416, 0.2263]], "relaxed_in": "r²SCAN+rVV10", "starting_structure": "a guess, made by putting other elements into another crystal's structure, and relaxing or resizing it with learned potentials"}, "values": {"band_gap_eV": 4.48, "gap_type": "direct", "valence_top_at": "zone-boundary point k = (0.5, 0, 0.5)", "conduction_bottom_at": "zone-boundary point k = (0.5, 0, 0.5)", "least_direct_gap_eV": 4.48, "band_gap_with_spin_orbit_eV": 4.3, "least_direct_gap_with_spin_orbit_eV": 4.3}, "ground_state": {"method": "r²SCAN+rVV10", "program": "dft", "energy_above_hull_meV_per_atom": 6, "band_gap_eV": 2.92, "band_gap_with_spin_orbit_eV": 2.71, "magnetic_order": "none"}, "notes_on_the_results": {"notes": ["The remaining notes are on the crystal's structure and ground state.", "The crystal's relaxation moved far from the starting structure."]}, "run_times": {"this_property": ["HSE06 single point with band energies, 2 runs (23 atoms): 19 s (18 k-points, bands at 3 k-points) and 41 s (45 k-points, bands at 8 k-points) on 16 vCPUs (AMD EPYC).", "HSE06+SOC single point with band energies (23 atoms, 18 k-points, bands at 3 k-points): 3.6 min on 16 vCPUs (AMD EPYC).", "Together these used 74 vCPU-minutes."]}}